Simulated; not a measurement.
{"formula": "K2VF5·H2O", "space_group": "C2/c", "property": "lattice thermal conductivity", "of": {"temperature_K": 300}, "method": {"name": "harmonic phonons by finite displacements in r²SCAN+U", "program": "Our DFT code for the forces and phonopy 4.13 for the interpolation, with our own scripts for the force constants and sums", "known_error": "In our tests of r²SCAN, 11 of 136 crystals with a measured structure had an imaginary mode, and in 7 crystals whose lowest mode was at 20i to 73i cm⁻¹, VASP's lay within 9 cm⁻¹ of it."}, "notes": ["The remaining notes are on the crystal's structure and ground state.", "In our tests on five chlorides and bromides, the gap in r²SCAN with a U was up to 1.5 eV too narrow. We have tested no fluoride, whose gap may be several eV too narrow.", "r²SCAN+U can choose the wrong magnetic order, or give one to a crystal that really has none."], "caution": "Some of these results are doubtful; see the notes after them.", "structure": {"cell": {"a": 9.617, "b": 7.991, "c": 7.845, "beta": 98.14}, "sites": [["K", "8f", 0.1994, 0.0047, 0.0367], ["V", "4e", 0, 0.2977, 0.25], ["O", "4e", 0, 0.5587, 0.25], ["H", "8f", 0.0297, 0.3729, 0.6574], ["F", "4e", 0, 0.0501, 0.25], ["F", "8f", 0.0807, 0.2958, 0.4893], ["F", "8f", 0.1846, 0.3036, 0.1865]], "relaxed_in": "r²SCAN+U (U = 1 eV on V)", "starting_structure": "a measured one from the Crystallography Open Database"}, "values": {"conductivity_W_per_m_K": null}, "ground_state": {"method": "r²SCAN+U", "program": "our DFT code", "energy_above_hull_meV_per_atom": 0, "magnetic_order": "ferromagnetic", "kind_of_order_is_decided_in_this_method": false}, "notes_on_the_results": {"notes": ["No conductivity was calculated, since the Boltzmann equation needs every phonon to be real.", "There are imaginary modes at 5 of the 6 wavevectors that were calculated. The lowest calculated mode is 38i cm⁻¹ at Γ. It has 63% of its kinetic energy on O, 20% on F and 11% on V. O moves furthest. So the crystal would distort at 0 K, unless zero-point motion prevents it. Heat can make such a structure stable, which harmonic phonons can't show.", "The remaining notes are on the crystal's structure and ground state.", "The magnetic order is undecided, since the lowest states are too close to rank with confidence."]}, "run_times": {"this_property": ["Our DFT code, r²SCAN+U single point, 155 runs (spin-polarised): from 19 s (22 atoms, 96 k-points) to 3.5 min (44 atoms, 48 k-points) on 16 vCPUs, summing to 4.2 h.", "Our DFT code, PBEsol+U single point, 4 runs (22 atoms, spin-polarised): from 12 s (18 k-points, light settings) to 16 s (32 k-points) on 4 vCPUs (AMD EPYC), summing to 56 s.", "Our DFT code, PBEsol+U single point (22 atoms, 147 k-points, spin-polarised): 14 s on 16 vCPUs (AMD EPYC).", "Our DFT code, PBEsol+U search for the lowest filling of the orbitals, 2 runs (22 atoms, 8 k-points, spin-polarised, light settings): 8 to 66 s each on 4 vCPUs (AMD EPYC).", "Our DFT code, PBEsol+U relaxation (22 atoms, 32 k-points, spin-polarised, 7 steps): 9 s on 16 vCPUs (AMD EPYC).", "Our DFT code, PBEsol+U single point with band energies, 2 runs (22 atoms, 147 k-points, spin-polarised): 18 s (bands at 13 k-points) and 25 s (bands at 86 k-points) on 16 vCPUs (AMD EPYC).", "Our DFT code, PBEsol+U DFPT permittivity and Born charges with their ground state (22 atoms, 60 k-points, 60-point k-mesh for the field's response in a reduced basis, spin-polarised): 3.8 min on 16 vCPUs (AMD EPYC).", "phonopy, phonon spectrum and thermal properties from given force constants (22 atoms): 9 s on 4 vCPUs (AMD EPYC).", "phonopy, phonon density of states from given force constants (22 atoms): 4 s on 4 vCPUs (AMD EPYC).", "Together these used 68 vCPU-hours."]}}